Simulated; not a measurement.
{"formula": "Ba6In2O", "space_group": "P2_1/c", "property": "band gap", "method": {"name": "HSE06, without phonons or spin–orbit coupling", "program": "dft", "known_error": "In our tests HSE06 left no gap in two magnets that are measured to have one of about 1 eV or more."}, "notes": ["The calculation keeps the crystal's symmetry, so it could miss a gap that needs orbitals or charges to order, or atoms to pair.", "The remaining notes are on the crystal's structure and ground state.", "r²SCAN can give a metal moments that are too large, or that the real one lacks, and can choose the wrong order."], "caution": "Some of these results are doubtful; see the notes after them.", "structure": {"cell": {"a": 8.001, "b": 7.983, "c": 13.874, "beta": 125.32}, "sites": [["Ba", "4e", 0.1576, 0.0043, 0.2369], ["Ba", "4e", 0.2573, 0.743, 0.0395], ["Ba", "4e", 0.2977, 0.2212, 0.0411], ["In", "4e", 0.2587, 0.0208, 0.7487], ["O", "2a", 0, 0, 0]], "relaxed_in": "r²SCAN", "starting_structure": "a calculated one from the Alexandria database"}, "values": {"band_gap_eV": 0.0}, "ground_state": {"method": "r²SCAN", "program": "dft", "energy_above_hull_meV_per_atom": 25, "band_gap_eV": 0.0, "magnetic_order": "ferromagnetic", "kind_of_order_is_decided_in_this_method": false}, "notes_on_the_results": {"notes": ["Neither spin has a gap at the Fermi level in HSE06.", "HSE06's run for the gap ends with other moments than the ground state's: the net moment per formula unit goes from 0.91 to 1.36 μB.", "The remaining notes are on the crystal's structure and ground state.", "The magnetic order is undecided, since no order with opposed spins was tried."]}, "run_times": {"this_property": ["HSE06 single point with band energies (18 atoms, 18 k-points, bands at 11 k-points, spin-polarised): 14 min on 32 vCPUs (AMD EPYC)."]}}